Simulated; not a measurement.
{"formula": "K3NiOs2O9", "space_group": "P-3m1", "property": "magnetic ground state among collinear orders", "method": {"name": "r²SCAN+U (U = 2.4 eV on Ni)", "program": "dft", "known_error": "On oxides and halides with a U in our tests, it told rightly whether a magnet has a net moment or is an antiferromagnet in 158 of 184, missed measured ordered moments by 0.3 μB on average, and gave an order to 10 of 11 that really have none. Its competing phases and elements may have used any of our builds. Put on one zero, their energies agreed within 0.13 meV per atom in nine of ten, but about one magnetic run in fifty ended in another state."}, "notes": ["The moments are spins alone, and a site's is that within a sphere whose radius is about 0.4 of its atom's shortest bond. That holds only a third to three quarters of a 4d or 5d ion's spin.", "A label such as O1 counts that element's sites, in the structure's order.", "The values with spin–orbit coupling rest on a further run, with no atom moved and the spins started along c. All the others leave it out.", "The magnetic orders were compared without spin–orbit coupling, which is strong on Os, and can change which is lowest."], "caution": "Some of these results are doubtful; see the notes after them.", "values": {"magnetic_order": "antiferromagnetic", "kind_of_order_is_decided_in_this_method": true, "net_moment_μB_per_formula_unit": 0.0, "site_moments_μB": {"Ni": [1.76, -1.76], "Os": [0.32, -0.32], "O1": [0.09, -0.09, 0.0], "O2": [0.1, -0.1, 0.04, -0.04]}, "with_spin_orbit": {"sizes_of_spin_moments_μB": {"Ni": 1.75, "Os": 0.23}}, "without_it_on_the_same_k_points": {"sizes_of_spin_moments_μB": {"Ni": 1.76, "Os": 0.32}}, "list_of_orders": [{"order": "the ground state's order (spins opposed in 2/3 of the Ni–Ni pairs at 5.51 Å and none at 6.82 Å)", "energy_meV_per_magnetic_atom": -36}, {"order": "spins opposed in 2/3 of the Ni–Ni pairs at 5.51 Å and all at 6.82 Å", "energy_meV_per_magnetic_atom": -21}, {"order": "spins opposed in none of the Ni–Ni pairs at 5.51 Å and all at 6.82 Å", "energy_meV_per_magnetic_atom": -6.7}, {"order": "parallel spins", "energy_meV_per_magnetic_atom": 0}]}, "structure": {"cell": {"a": 5.516, "c": 6.821}, "sites": [["K", "1a", 0, 0, 0], ["K", "2d", "1/3", "2/3", 0.3412], ["Ni", "1b", 0, 0, 0.5], ["Os", "2d", "1/3", "2/3", 0.8312], ["O", "3e", 0.5, 0, 0], ["O", "6i", 0.1734, 0.8266, 0.6814]], "relaxed_in": "r²SCAN+U (U = 2.4 eV on Ni)", "starting_structure": "a calculated one from the Alexandria database"}, "ground_state": {"method": "r²SCAN+U", "program": "dft", "energy_above_hull_meV_per_atom": 39}, "notes_on_the_results": {"notes": ["By their coarse meshes of k-points, the list's energies can be several meV off.", "Spins are opposed in 2/3 of the Ni–Ni pairs at 5.52 Å and in none at 6.82 Å. The spins form alternating (100) layers, 4.8 Å apart. The pairs that O bridges at over 140° are Ni–O–Os at 3.90 Å (177°), 1/3 opposed; and Os–O–Os at 3.93 Å (180°), 2/3 opposed.", "This is the lowest state found from 15 collinear starts. The list's distances and energies, per Ni, are from rougher runs with fewer k-points, on the structure relaxed from parallel spins. With the two compared states relaxed and with the full k-points, this state lies 38 meV per Ni below parallel spins. The list leaves out further states, from −15.2 up.", "By our own fit to the orders' energies, the Ni–Ni pairs at 5.51 Å favour opposed spins, yet this order has 1/3 of them parallel. So a non-collinear order, which this search leaves out, may be lower.", "The electrons with a U may settle in several states, and this is the lowest that a search found in this cell.", "The crystal comes out as a metal with its U, which suits insulators: a U favours moments, and an order of charges or orbitals that would open a gap can be missed.", "Spin–orbit coupling takes the ground state's density of states at the Fermi level from 0.17 to 0.30 per eV per atom."]}}